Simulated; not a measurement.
{"formula": "LiCaAlF6", "space_group": "P-31c", "property": "relaxed structure and ground state", "method": {"name": "vdW-DF-cx", "program": "VASP 6.6.1", "in_general": "The crystal is relaxed with density functional theory in VASP, a plane-wave PAW code, using vdW-DF-cx, a nonlocal van der Waals functional, with spin. DFT starts from a learned potential's guess (PET-MAD or PET-OMat) where that lies near the starting structure, and from the starting structure too where the guess goes far. A few collinear magnetic orders are tried wherever a moment survives, and the relaxation keeps the starting symmetry unless such an order lowers it. All this is at 0 K, for perfectly ordered crystals, without zero-point energy, spin–orbit coupling or a Hubbard U. VASP gives the energies, forces and stresses, and our own optimiser moves the atoms and the cell, with the stress corrected for the finite cutoff."}, "values": {"volume_Å3_per_atom": 11.79, "density_g_per_cm3": 2.94, "formation_energy_eV_per_atom": -3.661, "band_gap_eV": 8.0, "least_direct_gap_eV": 8.03, "magnetic_order": "none"}, "structure": {"cell": {"a": 5.039, "c": 9.652}, "sites": [["Li", "2c", "1/3", "2/3", 0.25], ["Ca", "2b", 0, 0, 0], ["Al", "2d", "2/3", "1/3", 0.25], ["F", "12i", 0.0296, 0.3751, 0.6425]], "relaxed_in": "vdW-DF-cx", "starting_structure": "a measured one from the Crystallography Open Database", "before_relaxation": {"space_group": "P-31c", "cell": {"a": 5.007, "c": 9.642}, "sites": [["Li", "2c", "1/3", "2/3", 0.25], ["Ca", "2b", 0, 0, 0], ["Al", "2d", "2/3", "1/3", 0.25], ["F", "12i", 0.0311, 0.3769, 0.6434]]}}, "measured": ["Measured at an unlisted temperature: a = 5.007 Å and c = 9.642 Å (Crystallography Reports 38, 446, 1993; COD 9012618). The relaxed volume is 1.4% larger. In the measured cell, the relaxed fractional coordinates put every atom within 0.02 Å of its measured place."], "notes_on_the_results": {"notes": ["Relaxed LiCaAlF₆: space group P-31c, 18 atoms in the primitive cell, 11.79 Å³ per atom, 2.94 g/cm³", "Neighbours: Li has 6 F at 2.02 Å [LiF₆ octahedron, angles 77 to 96°]. Ca has 6 F at 2.28 Å [CaF₆ octahedron]. Al has 6 F at 1.82 Å [AlF₆ octahedron]. F has 1 Al at 1.82 Å, 1 Li at 2.02 Å and 1 Ca at 2.28 Å. The shortest Li–Al distance is 2.91 Å, Li–Ca 3.78 Å and Ca–Al 3.78 Å.", "Formation energy: −3.661 eV per atom, from bcc Li (space group Im-3m), fcc Ca (space group Fm-3m), fcc Al (space group Fm-3m) and F₂ molecules.", "Magnetism: no moments survive from a start with parallel spins.", "Band gap (vdW-DF-cx): 8.00 eV, indirect, from a point near k = (0.33, 0.04, 0) to Γ. The least direct gap is 8.03 eV, at Γ. Here k is in the reciprocal axes of the conventional cell."]}, "run_times": {"this_calculation": ["VASP, vdW-DF-cx single point, 2 runs (18 atoms): 51 s (32 k-points, spin-polarised, light settings) and 66 s (108 k-points) on 32 vCPUs (AMD EPYC).", "The learned potential PET-OMat, finite-difference Hessian to precondition DFT's relaxation (18 atoms): 9 s on 4 vCPUs (AMD EPYC).", "VASP, vdW-DF-cx relaxation (18 atoms, 32 k-points, 3 steps): 86 s on 32 vCPUs (Intel Xeon).", "VASP, vdW-DF-cx single point with band energies (18 atoms, 48 k-points, bands at 67 k-points): 1.8 min on 32 vCPUs (AMD EPYC).", "Together these used 2.8 vCPU-hours."]}}